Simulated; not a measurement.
{"formula": "C28H18N6", "space_group": "P-1", "property": "Bader charges", "method": {"name": "r²SCAN+rVV10, with Bader's analysis of the density", "program": "our DFT code", "known_error": "In our tests on over 100 crystals, our DFT code's and VASP's mean charges of an element differed by 0.01 e in the median, and by about 0.3 e at most, in perchlorates, where our DFT code's match a calculation with all the electrons."}, "notes": ["Sites are numbered by element in the order of the structure's list, and are given only where an element's atoms differ by 0.05 e or more.", "A Bader charge is not an oxidation state: in a salt it's usually smaller, and in an alloy it also counts how the atoms share the space.", "Our own script averages the atoms' charges, and gives any maximum of the density on a bond between two like atoms of a non-metal or metalloid to those atoms."], "caution": "The crystal's structure or ground state is in some doubt; see the notes after the results.", "structure": {"cell": {"a": 6.874, "b": 8.441, "c": 9.574, "alpha": 91.5, "beta": 108.87, "gamma": 110.14}, "sites": [["C", "2i", 0.002, 0.4615, 0.2226], ["C", "2i", 0.0189, 0.388, 0.3539], ["C", "2i", 0.0243, 0.9448, 0.1428], ["C", "2i", 0.0407, 0.8838, 0.2894], ["C", "2i", 0.1321, 0.159, 0.9849], ["C", "2i", 0.1228, 0.776, 0.6475], ["C", "2i", 0.1547, 0.6283, 0.9131], ["C", "2i", 0.1647, 0.1117, 0.1306], ["C", "2i", 0.2782, 0.869, 0.784], ["C", "2i", 0.295, 0.796, 0.919], ["C", "2i", 0.3299, 0.2315, 0.2536], ["C", "2i", 0.3969, 0.2054, 0.4043], ["C", "2i", 0.4452, 0.3992, 0.2333], ["C", "2i", 0.4611, 0.9276, 0.033], ["H", "2i", 0.2001, 0.871, 0.3434], ["H", "2i", 0.0921, 0.2393, 0.726], ["H", "2i", 0.1156, 0.5902, 0.2296], ["H", "2i", 0.1443, 0.461, 0.4589], ["H", "2i", 0.1114, 0.8306, 0.5457], ["H", "2i", 0.1728, 0.571, 1.014], ["H", "2i", 0.0271, 0.9743, 0.3658], ["H", "2i", 0.2404, 0.2832, 0.9745], ["H", "2i", 0.446, 0.1153, 0.7391], ["N", "2i", 0.4289, 0.0354, 0.8156], ["N", "2i", 0.4623, 0.1931, 0.5299], ["N", "2i", 0.4644, 0.4624, 0.7827]], "relaxed_in": "r²SCAN+rVV10", "starting_structure": "a measured one from the Crystallography Open Database"}, "values": {"mean_charges_e": {"C": 0.2, "H": 0.11, "N": -1.29}, "charges_of_unlike_sites_e": {"C1": -0.02, "C2": -0.04, "C3": 0.02, "C4": -0.04, "C5": -0.02, "C6": -0.01, "C7": -0.02, "C8": 0.04, "C9": 0.4, "C10": 0.02, "C11": 0.2, "C12": 0.95, "C13": 0.95, "C14": 0.45, "H1": 0.05, "H2": 0.07, "H3": 0.05, "H4": 0.07, "H5": 0.07, "H6": 0.07, "H7": 0.02, "H8": 0.09, "H9": 0.51, "N1": -1.34, "N2": -1.28, "N3": -1.25}, "mean_basin_volumes_Å3": {"C": 9.5, "H": 5.8, "N": 19.6}}, "ground_state": {"method": "r²SCAN+rVV10", "program": "our DFT code", "energy_above_hull_meV_per_atom": 265, "magnetic_order": "none"}, "notes_on_the_results": {"notes": ["The remaining notes are on the crystal's structure and ground state.", "Its volume ends 7% smaller than in the measured structure from which it began. The calculation leaves out thermal and zero-point expansion.", "In r²SCAN+rVV10, a gap as narrow as this crystal's is often half the real one, or less."]}, "run_times": {"this_property": ["Our DFT code, r²SCAN+rVV10 single point with Bader charges (52 atoms, 96 k-points): 25 s on 16 vCPUs (AMD EPYC)."]}}